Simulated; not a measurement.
{"formula": "Pd5Au", "space_group": "Cmmm", "property": "magnetic moments under pressure", "method": {"name": "r²SCAN, from cells of slightly less and more volume with the shape and atoms relaxed, at 0 K", "program": "dft", "known_error": "In our tests of r²SCAN on three strongly magnetic metals, the net moment's fall with pressure was within 12% of the measured one in two of them, but three times too small in YFe₂, and in 29 crystals whose d ln m/d ln V was 1 or more, another meta-GGA found no magnetic order in half, and typically differed by a factor of two in the rest."}, "notes": ["The values leave out spin–orbit coupling."], "caution": "The crystal's structure or ground state is in some doubt; see the notes after the results.", "structure": {"cell": {"a": 3.95, "b": 11.816, "c": 3.952}, "sites": [["Pd", "2a", 0, 0, 0], ["Pd", "4i", 0, 0.3315, 0], ["Pd", "4j", 0, 0.1678, 0.5], ["Au", "2c", 0.5, 0, 0.5]], "relaxed_in": "r²SCAN", "starting_structure": "a calculated one from the Alexandria database"}, "values": {"log_moment_slope_with_log_volume": 3.9, "hydrostatic_bulk_modulus_GPa": 176}, "ground_state": {"method": "r²SCAN", "program": "dft", "energy_above_hull_meV_per_atom": 5, "magnetic_order": "ferromagnetic", "kind_of_order_is_decided_in_this_method": false}, "notes_on_the_results": {"notes": ["With 2% less and more volume (steps of 0.02 in ln V), and the shape and atoms relaxed, in the same magnetic order, the pressure changes by +3.71 and −3.33 GPa, which is a bulk modulus of 176 GPa. Each 1% of volume changes a by 0.34%, b by 0.32% and c by 0.34%.", "The integral of the spin density's size, which is 0.24 μB per atom, changes by −9.04% when squeezed and by +6.57% when stretched, so d ln m/d ln V is 3.90. The net moment changes by −0.112 and +0.080 μB per formula unit.", "The remaining notes are on the crystal's structure and ground state.", "The magnetic order is undecided, since the lowest states are too close to rank with confidence. DFT often gives a metal weak moments that the real one lacks, so this one's may not be real."]}, "run_times": {"this_property": ["r²SCAN relaxation in a fixed cell, 8 runs (6 atoms, 972 k-points, spin-polarised): from 18 s (1 step) to 53 s (3 steps) on 16 vCPUs (Intel Xeon), summing to 3.5 min."]}}